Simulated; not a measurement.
{"formula": "CsMnF3", "space_group": "Pm-3m", "property": "lattice thermal conductivity", "of": {"temperature_K": 600}, "method": {"name": "the phonons' Boltzmann equation with three-phonon, four-phonon and isotope scattering but none by spins, and wave-like tunnelling between branches, on forces from r²SCAN+U", "program": "The DFT code, phono3py 4.13 and FourPhonon 1.3, with our own scripts for the force constants", "known_error": "In our tests near 300 K, some in PBEsol, crystals that were too anharmonic for this method or had imaginary modes came out at 0.3 to 4 times the measured value."}, "notes": ["The crystal is taken as perfectly ordered, and any mixing of its elements on one kind of site, as in a solid solution, would usually lower the conductivity, and greatly if their masses differ widely.", "The forces are those of the antiferromagnetic state that was calculated, at 0 K. Heat that the spins carry is left out, and so is their scattering of phonons. That scattering would lower the lattice's part, above all where the spins are disordered. In our test at 300 K, MnF₂, MnO and MnTe, and NiO and Fe₂O₃ with a U, came out at 0.7 to 1.4 times their measured conductivities, but Cr₂O₃ at 3.4 times.", "Wavevectors q are in the reciprocal axes of the conventional cell.", "The remaining notes are on the crystal's structure and ground state.", "In our tests on five chlorides and bromides, the gap in r²SCAN with a U was up to 1.5 eV too narrow. We have tested no fluoride, whose gap may be several eV too narrow.", "r²SCAN+U can choose the wrong magnetic order, or give one to a crystal that really has none."], "caution": "Some of these results are doubtful; see the notes after them.", "structure": {"cell": {"a": 4.333}, "sites": [["Cs", "1a", 0, 0, 0], ["Mn", "1b", 0.5, 0.5, 0.5], ["F", "3c", 0, 0.5, 0.5]], "relaxed_in": "r²SCAN+U (U = 1.7 eV on Mn)", "starting_structure": "a calculated one from the Materials Cloud three-dimensional crystals database, as copied in the data set Massive Atomic Diversity"}, "values": {"conductivity_W_per_m_K": null}, "ground_state": {"method": "r²SCAN+U", "program": "dft", "energy_above_hull_meV_per_atom": 0, "magnetic_order": "antiferromagnetic"}, "notes_on_the_results": {"notes": ["The conductivity isn't settled, since in displacements as large as thermal motion's at 600 K the cubic forces are 40.2% of the harmonic ones, and we trust force constants of the lattice at rest only up to 30%. The fitted force constants give no imaginary phonon.", "Its phonons' widths are on average 9.3% of their frequencies, where we trust this perturbation theory only up to 8%. The solution itself came to 1.54 W/(m K), as a mean over directions. That and the figures below may be far off, and count as no values. In our tests, crystals that were too anharmonic mostly came out at 0.4 to 0.9 times their measured conductivities, but CuI at 4 times. The force constants were fitted to the forces in 46 randomly displaced supercells, with Born charges found by perturbation theory with PBEsol+U, on the crystal as relaxed in that, with a U of 3.9 eV on Mn.", "The heat capacity is 2.49 MJ/(m³ K). In displacements as large as classical thermal motion's, the cubic forces are 40% of the harmonic ones. The strongest bonds set that figure, which says little of a loosely held atom. Over all the modes, most of which carry little heat, the phonons' widths are on average 9.3% of their frequencies. Four-phonon collisions make 17% of the scattering of those that carry the heat.", "Half of the heat is carried by phonons below 61 cm⁻¹, and nine tenths below 208, in a spectrum that reaches 433. Half is carried by free paths of over 4.9 nm, in modes that hold 2.0% of the heat capacity. Half is carried by phonons that are faster than 2.3 km/s, and half by those that live longer than 2.3 ps. These medians follow whichever modes still carry the heat, so more scattering can raise them.", "By frequency, in steps of 50 cm⁻¹ from zero, the shares of the heat are 40, 25, 15, 9, 4 and 6%, with 1% above 300. By branch, counted from the lowest at each wavevector, the first 6 carry 18, 24, 23, 7, 7 and 4%, and the other 9 together 17%.", "These are the 8 modes with the largest shares of the heat on this mesh of 2,197 wavevectors, each with its number of equivalent wavevectors, its frequency, speed and lifetime, and their joint share: branch 3 at q = (1/13, 1/13, 0), ×12, 39 cm⁻¹, 4.4 km/s, 8.4 ps, 5.6%; branch 3 at q = (1/13, 0, 0), ×6, 27 cm⁻¹, 4.4 km/s, 10 ps, 4.1%; branch 1 at q = (1/13, 0, 0), ×6, 16 cm⁻¹, 2.6 km/s, 28 ps, 3.8%; branch 2 at q = (1/13, 0, 0), ×6, 16 cm⁻¹, 2.6 km/s, 28 ps, 3.8%; branch 2 at q = (1/13, 1/13, 0), ×12, 22 cm⁻¹, 2.6 km/s, 14 ps, 3.2%; branch 3 at q = (2/13, 1/13, 0), ×24, 58 cm⁻¹, 3.7 km/s, 3.9 ps, 2.9%; branch 3 at q = (1/13, 1/13, 1/13), ×8, 47 cm⁻¹, 4.2 km/s, 6.4 ps, 2.4%; branch 2 at q = (2/13, 1/13, 0), ×24, 34 cm⁻¹, 2.4 km/s, 6.6 ps, 2.2%. The modes nearest Γ also stand for the longer waves that the mesh misses, so their shares, and those of the lowest frequencies, depend on the mesh. The four-phonon rates are sampled at random, so the lifetime and share of a mode that is scattered mostly that way can be far off.", "It would be 21% higher without four-phonon scattering, the same with one isotope of each element, and the same by relaxation times, which treat every collision as resisting the flow. Tunnelling between modes gives 19% of it, or 0.29 W/(m K), which is left out of the shares of the heat above. Our own correction for the longest sound waves, which phono3py's mesh samples poorly, gives 8% of the conductivity. In grains of 100 nm, whose walls scatter every phonon, it is 1.39 W/(m K), or 90% as much. That includes 0.29 W/(m K) of tunnelling, which was calculated again with the walls' scattering added to the modes' widths. Of the heat in those grains, tunnelling aside, half is carried below 68 cm⁻¹ and nine tenths below 217, and the lowest three branches carry 60%. Tunnelling isn't calculated again for the mean values without four-phonon scattering and with one isotope of each element, but is held at 0.29 W/(m K).", "By the fitted force constants, the lowest optical mode at Γ is 116 cm⁻¹, with 44% of its kinetic energy on Cs, 37% on Mn and 19% on F; and the lowest mode of the waves that double the cell, at X, is 74 cm⁻¹, moving the atoms mostly across the wavevector, with 97% of its kinetic energy on Cs. A mode can be low because its atoms are heavy, so these shares needn't show which atom is held most loosely.", "At 600 K its phonons are strongly damped. Heat then also shifts their frequencies, which is left out, and can change the value by a third or more.", "A separate calculation of its harmonic spectrum, by frozen waves, found no imaginary mode at its own wavevectors."]}, "run_times": {"this_property": ["Drawing of randomly displaced supercells: 1 s on 4 vCPUs (AMD EPYC).", "r²SCAN+U single point, 34 runs (spin-polarised): from 10 s (50 atoms, 4 k-points) to 21 s (50 atoms, 9 k-points) on 16 vCPUs (AMD EPYC), summing to 7.6 min.", "r²SCAN+U single point, 16 runs (spin-polarised): from 23 s to 31 s (both of those: 30 atoms, 2×2×2 k-mesh) on 4 vCPUs (AMD EPYC), summing to 7.2 min.", "PBEsol+U single point, 2 runs (10 atoms, spin-polarised): 6 s (4×4×4 k-mesh) and 8 s (6×6×6 k-mesh) on 4 vCPUs (AMD EPYC).", "PBEsol+U relaxation (10 atoms, 4×4×4 k-mesh, spin-polarised, 5 steps): 10 s on 4 vCPUs (AMD EPYC).", "PBEsol+U single point with band energies, 2 runs (10 atoms, 6×6×6 k-mesh, spin-polarised): 7 s (bands at 12 k-points) and 12 s (bands at 32 k-points) on 4 vCPUs (AMD EPYC).", "PBEsol+U DFPT permittivity and Born charges with their ground state (10 atoms, 4×4×4 k-mesh, spin-polarised): 38 s on 4 vCPUs (AMD EPYC).", "phono3py and FourPhonon, phonon Boltzmann transport with three-phonon scattering and randomly sampled four-phonon processes, after a fit of force constants to given forces (5 atoms, 2,197 three-phonon q-points): 80 s on 16 vCPUs (Intel Xeon).", "Together these used 3.0 vCPU-hours."]}}